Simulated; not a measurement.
{"formula": "Sc3AgC", "space_group": "I4/mcm", "property": "magnetic ground state among collinear orders", "method": {"name": "r²SCAN", "program": "dft", "known_error": "On metals with no moment on V to Ni or in an f shell in our tests, it told rightly whether a magnet has a net moment or is an antiferromagnet in 4 of 7, gave moments to 7 of 18 that have no magnetic order, and made weak magnets' moments several times too large. Its competing phases and elements may have used any of our builds. Put on one zero, their energies agreed within 0.13 meV per atom in nine of ten, but about one magnetic run in fifty ended in another state."}, "notes": ["The moments are spins alone, and a site's is that within a sphere whose radius is about 0.4 of its atom's shortest bond.", "A label such as Sc2 counts that element's sites, in the structure's order."], "caution": "Some of these results are doubtful; see the notes after them.", "values": {"magnetic_order": "ferromagnetic", "kind_of_order_is_decided_in_this_method": false, "net_moment_μB_per_formula_unit": 0.28, "magnetisation_T": 0.036, "site_moments_μB": {"Sc2": 0.03}, "spin_polarisation_at_fermi_level_percent": -15}, "structure": {"cell": {"a": 6.328, "c": 9.102}, "sites": [["Sc", "4a", 0, 0, 0.25], ["Sc", "8h", 0.2025, 0.7025, 0], ["Ag", "4b", 0, 0.5, 0.25], ["C", "4c", 0, 0, 0]], "relaxed_in": "r²SCAN", "starting_structure": "a calculated one from the Open Quantum Materials Database"}, "ground_state": {"method": "r²SCAN", "program": "dft", "energy_above_hull_meV_per_atom": 0}, "notes_on_the_results": {"notes": ["The polarisation is averaged over about 0.1 eV, and is negative since it favours the minority spin.", "The crystal's relaxation began in space group C2/c with 10 atoms in the primitive cell, and ended within 0.03 Å of the higher symmetry of space group I4/mcm.", "The magnetic order is undecided, since a rougher run with opposed spins, which are slight within the atomic spheres, ended near or below parallel spins and wasn't followed up. The values are for the lowest of the other states. DFT often gives a metal weak moments that the real one lacks, so this one's may not be real.", "No state is clearly lower than this one, of those found from seven collinear starts. One rougher run, whose opposed spins are slight within the atomic spheres, ended 0.1 meV per Sc below parallel spins, and isn't counted among the other states."]}}